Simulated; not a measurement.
{"formula": "Cs2CdBr4", "space_group": "P2_1/c", "property": "electric field gradients and quadrupole couplings", "method": {"name": "r²SCAN+rVV10", "program": "dft", "known_error": "In our tests on 74 crystals, 83 quadrupole couplings of various elements lay typically 10% from the measured ones, and within 25% four times in five, though small ones can be far off."}, "notes": ["The gradients are for atoms at rest. Vzz is the tensor's principal value of largest size. A coupling is the size of eQVzz/h, for the isotope's tabulated quadrupole moment Q (Stone, IAEA, INDC(NDS)-0833, 2021). A site's number counts its element's sites in the structure's order.", "The remaining notes are on the crystal's structure and ground state.", "The gap of a halide in r²SCAN+rVV10 is typically 25 to 35% too narrow, by our tests."], "caution": "Some of these results are doubtful; see the notes after them.", "values": {"sites": {"Cs1": {"Vzz_1e21_V_per_m2": -4.03, "asymmetry": 0.87, "isotope": "133Cs", "quadrupole_coupling_size_MHz": 0.334, "highest_NQR_line_MHz": 0.066}, "Cs2": {"Vzz_1e21_V_per_m2": 1.95, "asymmetry": 0.73, "isotope": "133Cs", "quadrupole_coupling_size_MHz": 0.162, "highest_NQR_line_MHz": 0.033}, "Cd": {"Vzz_1e21_V_per_m2": -2.36, "asymmetry": 0.16}, "Br1": {"Vzz_1e21_V_per_m2": 21.8, "asymmetry": 0.05, "Vzz_axis": "towards a neighbouring Cd", "isotope": "79Br", "quadrupole_coupling_size_MHz": 163, "highest_NQR_line_MHz": 81.5}, "Br2": {"Vzz_1e21_V_per_m2": 20.8, "asymmetry": 0.25, "Vzz_axis": "towards a neighbouring Cd", "isotope": "79Br", "quadrupole_coupling_size_MHz": 155, "highest_NQR_line_MHz": 78.3}, "Br3": {"Vzz_1e21_V_per_m2": 23.5, "asymmetry": 0.07, "Vzz_axis": "towards a neighbouring Cd", "isotope": "79Br", "quadrupole_coupling_size_MHz": 175, "highest_NQR_line_MHz": 87.6}, "Br4": {"Vzz_1e21_V_per_m2": 19.8, "asymmetry": 0.02, "Vzz_axis": "towards a neighbouring Cd", "isotope": "79Br", "quadrupole_coupling_size_MHz": 147, "highest_NQR_line_MHz": 73.8}}}, "structure": {"cell": {"a": 7.709, "b": 10.191, "c": 15.811, "beta": 117.85}, "sites": [["Cs", "4e", 0.0537, 0.0114, 0.3263], ["Cs", "4e", 0.3762, 0.1152, 0.1088], ["Cd", "4e", 0.3315, 0.7202, 0.0741], ["Br", "4e", 0.1167, 0.6683, 0.4097], ["Br", "4e", 0.2219, 0.6896, 0.6952], ["Br", "4e", 0.3278, 0.0324, 0.5842], ["Br", "4e", 0.3201, 0.1817, 0.8682]], "relaxed_in": "r²SCAN+rVV10", "starting_structure": "a calculated one from the Materials Project"}, "ground_state": {"method": "r²SCAN+rVV10", "program": "dft", "energy_above_hull_meV_per_atom": 21, "magnetic_order": "none"}, "notes_on_the_results": {"notes": ["By Löwdin's projections, Br1's p orbital along the axis of Vzz holds 1.76 electrons, and the two across it 1.88 each on average; Br2's p orbital along the axis of Vzz holds 1.76 electrons, and the two across it 1.88 each on average; Br3's p orbital along the axis of Vzz holds 1.75 electrons, and the two across it 1.89 each on average. These counts move charge from anions to cations, so they compare only between sites with like neighbours, and to about 0.03 electron. In our tests an imbalance of under 0.2 electron followed the gradient poorly.", "Where the asymmetry is near 1, Vzz's sign and axis say little.", "The remaining notes are on the crystal's structure and ground state.", "Another structure of this formula, one built by analogy with a form of Cs₂CdCl₄, in space group I4/mmm, lies 15 meV per atom below the crystal."]}, "run_times": {"this_property": ["r²SCAN+rVV10 single point with electric field gradients (28 atoms, 40 k-points): 61 s on 16 vCPUs (Intel Xeon).", "r²SCAN+rVV10 single point (28 atoms, 40 k-points): 45 s on 16 vCPUs (AMD EPYC).", "Together these used 28 vCPU-minutes."]}}